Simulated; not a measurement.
{"material": "amorphous Al₀.₉La₀.₁O₁.₅ on InGaAs₂", "family": "amorphous insulators on silicon, germanium and other cubic channels", "design": {"channel": "InGaAs2", "host": "Al", "guest": "La", "share": 0.1, "nitrogen": 0}, "what": "one cell of amorphous Al₀.₉La₀.₁O₁.₅", "formula": "Al43La5O72", "method": "Quenched from the melt with the learned potential PET-MAD, which also gave the vibrations, and relaxed with its cell in r²SCAN (our DFT code). The gap with vibrations is from one snapshot, so its difference from the gap at rest is noisy. A gap is at Γ. It passes over one filled level for every 20 anions, and up to as many empty ones that are spread over fewer than ten atoms. Our DFT code is version 0.2.0, and VASP is version 6.6.1, in our patched build r10. PET-MAD gives forces in two ways, as the gradient of its energy and by a quicker direct prediction, which needn't agree with it. This cell was quenched with the gradient, and the glasses in the method's own check against measurements with the direct forces. The optical permittivity is from r²SCAN in VASP.", "check_against_measurements": {"summary": "This method failed its check, against internal photoemission from one group on 12 channels and photoemission from seven groups on silicon. Between channels, a change in the insulator's conduction edge over the channel's valence edge was 0.68 eV off (root mean square), where 0.5 was allowed and predicting no change gives 0.70. A change of insulator was 0.69 eV off for electrons, against 0.64, and 0.87 for holes, against 0.92. Without silica, both were about twice as far off as predicting no change. Against internal photoemission, the conduction edges of insulators other than silica lay 0.5 eV too low on silicon, on average, and 0.5 eV too high on germanium. Barriers for holes were 0.7 eV too high on average, and Al₂O₃'s and HfO₂'s on silicon 0.9 to 2.3 eV too high. Nine of the alloy channels weren't compared, SiGe among them. The channel's gap, which the barrier for electrons subtracts, is unchecked, as are the density, the permittivity and the bonds.", "properties": {}}, "caveats": ["By our own rule, a cell is partly crystallised if its cations' strongest Bragg peak is over half a perfect crystal's. Glassy ones have 0.15 to 0.4 of it, and some lie between.", "The hybrid's gaps of these glasses can miss those of real films by about 2 eV either way. Silica's is 9.9 eV against a measured 8.9 (Afanas'ev and Stesmans, 2000)."], "quench_ps": 13.8, "partly_crystallised": false, "density_g_cm3": 3.242, "optical_permittivity_zz": 2.732, "gap_ev": {"r2scan": 4.402, "hse06": 5.487, "dielectric_dependent_pbe0": 7.38, "dielectric_dependent_pbe0_with_vibrations": 7.201}, "cations": {"Al": {"anions_around": 4.163, "median_bond_angstrom": 1.776}, "La": {"anions_around": 7.2, "median_bond_angstrom": 2.553}}, "largest_force_left_ev_angstrom": 0.051, "structure_from_learned_potential": {"lattice_angstrom": [[11.527, 0.0, 0.0], [0.0, 11.527, 0.0], [0.0, 0.0, 11.527]], "sites_fractional": [["Al", 0.0367, 0.4667, 0.5466], ["O", 0.4554, 0.5047, 0.9166], ["Al", 0.6345, 0.6334, 0.1029], ["O", 0.1686, 0.2695, 0.1323], ["O", 0.5401, 0.5551, 0.214], ["O", 0.7114, 0.8735, 0.8288], ["O", 0.1729, 0.0988, 0.9488], ["Al", 0.6983, 0.1169, 0.2737], ["O", 0.3386, 0.3262, 0.689], ["Al", 0.4346, 0.9916, 0.8484], ["O", 0.5203, 0.9678, 0.7161], ["La", 0.1866, 0.1768, 0.6429], ["O", 0.9188, 0.3907, 0.6179], ["O", 0.39, 0.7798, 0.5555], ["Al", 0.1964, 0.862, 0.2318], ["O", 0.8609, 0.6561, 0.8291], ["O", 0.76, 0.7058, 0.0309], ["O", 0.6127, 0.3288, 0.2904], ["O", 0.7213, 0.9414, 0.0748], ["O", 0.1769, 0.1267, 0.4244], ["O", 0.7366, 0.1818, 0.4223], ["O", 0.0472, 0.6298, 0.0475], ["O", 0.3225, 0.3067, 0.932], ["O", 0.1021, 0.0105, 0.7311], ["O", 0.3586, 0.2117, 0.3089], ["Al", 0.9903, 0.9521, 0.0516], ["Al", 0.7068, 0.332, 0.4023], ["O", 0.0423, 0.5925, 0.6399], ["Al", 0.9225, 0.5043, 0.2935], ["Al", 0.1636, 0.6031, 0.7404], ["Al", 0.0546, 0.871, 0.763], ["La", 0.8833, 0.5004, 0.9884], ["Al", 0.2544, 0.9896, 0.0411], ["O", 0.9416, 0.0899, 0.0009], ["O", 0.6088, 0.6121, 0.4459], ["O", 0.8167, 0.3091, 0.9429], ["Al", 0.6538, 0.9002, 0.6845], ["Al", 0.5544, 0.6662, 0.3128], ["O", 1.0, 0.2103, 0.3149], ["O", 0.9884, 0.171, 0.5579], ["O", 0.9608, 0.4106, 0.1733], ["Al", 0.8081, 0.9348, 0.4395], ["Al", 0.3282, 0.0956, 0.4049], ["O", 0.2186, 0.8672, 0.3864], ["Al", 0.3758, 0.4222, 0.0202], ["O", 0.5696, 0.1797, 0.5954], ["O", 0.8333, 0.3892, 0.345], ["O", 0.6896, 0.4857, 0.078], ["Al", 0.4639, 0.0944, 0.6456], ["O", 0.0145, 0.212, 0.7913], ["Al", 0.5786, 0.4879, 0.81], ["O", 0.4424, 0.7604, 0.3195], ["O", 0.0191, 0.5281, 0.4089], ["O", 0.1639, 0.7604, 0.7675], ["Al", 0.4652, 0.6995, 0.6558], ["Al", 0.1824, 0.5788, 0.9962], ["Al", 0.5406, 0.4913, 0.5239], ["Al", 0.7126, 0.6952, 0.5247], ["Al", 0.9936, 0.7088, 0.1606], ["Al", 0.3693, 0.8439, 0.4228], ["O", 0.5244, 0.9752, 0.9628], ["O", 0.7271, 0.434, 0.7755], ["Al", 0.8992, 0.2877, 0.2406], ["Al", 0.4588, 0.6608, 0.9269], ["Al", 0.0245, 0.109, 0.4239], ["O", 0.4263, 0.7484, 0.797], ["O", 0.5219, 0.7221, 0.0478], ["O", 0.9607, 0.8081, 0.6605], ["O", 0.3467, 0.0883, 0.5571], ["O", 0.8055, 0.5999, 0.6024], ["O", 0.0144, 0.9145, 0.9044], ["O", 0.4063, 0.4488, 0.4803], ["O", 0.7969, 0.1943, 0.1714], ["O", 0.7333, 0.986, 0.5766], ["O", 0.7782, 0.2159, 0.6914], ["O", 0.5582, 0.3233, 0.8273], ["O", 0.101, 0.7462, 0.2561], ["O", 0.9594, 0.9682, 0.4261], ["La", 0.5081, 0.9078, 0.175], ["Al", 0.7781, 0.4515, 0.6353], ["O", 0.2627, 0.4899, 0.0883], ["Al", 0.0445, 0.0799, 0.8668], ["Al", 0.4119, 0.2803, 0.8107], ["Al", 0.3062, 0.441, 0.5944], ["O", 0.8838, 0.6332, 0.2309], ["O", 0.4685, 0.3375, 0.1128], ["La", 0.1865, 0.3291, 0.2997], ["Al", 0.4426, 0.1963, 0.1826], ["O", 0.3053, 0.9272, 0.9001], ["O", 0.2946, 0.6799, 0.9559], ["O", 0.2876, 0.5752, 0.6625], ["O", 0.8127, 0.7837, 0.4563], ["O", 0.9217, 0.8438, 0.1349], ["O", 0.416, 0.9793, 0.3651], ["O", 0.6154, 0.632, 0.8601], ["O", 0.1217, 0.9596, 0.1295], ["O", 0.711, 0.1264, 0.9106], ["Al", 0.2412, 0.2122, 0.0194], ["Al", 0.2872, 0.7865, 0.8511], ["O", 0.6628, 0.7425, 0.2264], ["O", 0.5276, 0.5489, 0.6667], ["Al", 0.7103, 0.2749, 0.8295], ["O", 0.1274, 0.5263, 0.8629], ["Al", 0.5874, 0.417, 0.1738], ["O", 0.6211, 0.7645, 0.6264], ["Al", 0.7084, 0.1406, 0.5715], ["Al", 0.7341, 0.7243, 0.8797], ["Al", 0.9154, 0.6672, 0.6912], ["Al", 0.7714, 0.8179, 0.1443], ["O", 0.3995, 0.1288, 0.7863], ["O", 0.7352, 0.9745, 0.3134], ["O", 0.3143, 0.8814, 0.1379], ["O", 0.3478, 0.1143, 0.0832], ["O", 0.672, 0.4055, 0.5316], ["Al", 0.8174, 0.1753, 0.0156], ["La", 0.0438, 0.7734, 0.4519], ["O", 0.1651, 0.3866, 0.5476], ["Al", 0.6714, 0.9814, 0.9401], ["Al", 0.928, 0.2431, 0.6733], ["O", 0.5655, 0.1111, 0.2025]]}, "structure_after_r2scan": {"lattice_angstrom": [[11.606, 0.04, 0.185], [0.04, 11.532, 0.375], [0.185, 0.375, 11.521]], "sites_fractional": [["Al", 0.0384, 0.4742, 0.5448], ["O", 0.4562, 0.5029, 0.9171], ["Al", 0.6322, 0.614, 0.1125], ["O", 0.1426, 0.2636, 0.1058], ["O", 0.5478, 0.5299, 0.242], ["O", 0.7125, 0.8728, 0.8361], ["O", 0.1763, 0.0927, 0.9351], ["Al", 0.6742, 0.1398, 0.2558], ["O", 0.3428, 0.3282, 0.683], ["Al", 0.4392, 0.9895, 0.8464], ["O", 0.5214, 0.9691, 0.713], ["La", 0.192, 0.1825, 0.6323], ["O", 0.9193, 0.3974, 0.6192], ["O", 0.3985, 0.7851, 0.5584], ["Al", 0.2015, 0.8523, 0.2294], ["O", 0.8607, 0.6551, 0.8286], ["O", 0.7598, 0.6853, 0.0321], ["O", 0.623, 0.2862, 0.2991], ["O", 0.7159, 0.9136, 0.0823], ["O", 0.1726, 0.1184, 0.4273], ["O", 0.7771, 0.197, 0.46], ["O", 0.0516, 0.6258, 0.0548], ["O", 0.3268, 0.3053, 0.9284], ["O", 0.1065, 0.0111, 0.7226], ["O", 0.3454, 0.2088, 0.2912], ["Al", 0.9946, 0.9477, 0.046], ["Al", 0.7074, 0.3237, 0.4179], ["O", 0.0416, 0.594, 0.6406], ["Al", 0.91, 0.5121, 0.2953], ["Al", 0.159, 0.6027, 0.7413], ["Al", 0.0574, 0.8712, 0.7582], ["La", 0.8929, 0.4981, 0.984], ["Al", 0.2565, 0.9829, 0.0331], ["O", 0.9459, 0.0864, 0.9963], ["O", 0.6106, 0.6258, 0.4567], ["O", 0.8235, 0.3119, 0.939], ["Al", 0.6562, 0.9023, 0.6929], ["Al", 0.5472, 0.6529, 0.321], ["O", 0.9986, 0.2277, 0.3161], ["O", 0.9972, 0.1822, 0.5617], ["O", 0.9596, 0.4237, 0.1771], ["Al", 0.797, 0.9632, 0.4427], ["Al", 0.3221, 0.0935, 0.3983], ["O", 0.2149, 0.8564, 0.3848], ["Al", 0.3776, 0.413, 0.0173], ["O", 0.58, 0.189, 0.5999], ["O", 0.8123, 0.3991, 0.3327], ["O", 0.6858, 0.4691, 0.0875], ["Al", 0.4689, 0.1012, 0.6388], ["O", 0.0244, 0.2148, 0.7868], ["Al", 0.5809, 0.4899, 0.8134], ["O", 0.4363, 0.7498, 0.3225], ["O", 0.0015, 0.5334, 0.4086], ["O", 0.1654, 0.7587, 0.7691], ["Al", 0.4779, 0.7088, 0.6593], ["Al", 0.1819, 0.5722, 0.998], ["Al", 0.545, 0.5005, 0.5354], ["Al", 0.7133, 0.7099, 0.523], ["Al", 0.0002, 0.7084, 0.1615], ["Al", 0.3653, 0.838, 0.4215], ["O", 0.5269, 0.971, 0.9607], ["O", 0.7266, 0.438, 0.7736], ["Al", 0.8903, 0.2965, 0.2422], ["Al", 0.4615, 0.6564, 0.9307], ["Al", 0.0202, 0.1223, 0.4285], ["O", 0.4294, 0.7473, 0.7988], ["O", 0.5177, 0.6991, 0.0573], ["O", 0.9655, 0.8115, 0.658], ["O", 0.3589, 0.1012, 0.545], ["O", 0.8092, 0.6113, 0.5984], ["O", 0.0162, 0.913, 0.8994], ["O", 0.4165, 0.4659, 0.4828], ["O", 0.7998, 0.2011, 0.1678], ["O", 0.7399, 0.9926, 0.5922], ["O", 0.7851, 0.2164, 0.7092], ["O", 0.5594, 0.3225, 0.8307], ["O", 0.1014, 0.7406, 0.2579], ["O", 0.9491, 0.987, 0.4236], ["La", 0.5133, 0.8976, 0.1753], ["Al", 0.7802, 0.4599, 0.6319], ["O", 0.2599, 0.4729, 0.0893], ["Al", 0.0495, 0.0766, 0.8571], ["Al", 0.4161, 0.2793, 0.8044], ["Al", 0.3063, 0.4485, 0.5897], ["O", 0.8754, 0.6475, 0.2309], ["O", 0.4677, 0.3329, 0.1168], ["La", 0.1755, 0.3357, 0.2632], ["Al", 0.4291, 0.1843, 0.1663], ["O", 0.3093, 0.9212, 0.8961], ["O", 0.2942, 0.6728, 0.9582], ["O", 0.2817, 0.5713, 0.6657], ["O", 0.8051, 0.8085, 0.4501], ["O", 0.9221, 0.8379, 0.1273], ["O", 0.4051, 0.9758, 0.3553], ["O", 0.6167, 0.6317, 0.8619], ["O", 0.1243, 0.9477, 0.1216], ["O", 0.7157, 0.1256, 0.926], ["Al", 0.2303, 0.2079, 0.0041], ["Al", 0.2883, 0.7828, 0.8488], ["O", 0.6566, 0.7248, 0.2282], ["O", 0.5288, 0.5551, 0.674], ["Al", 0.7128, 0.2785, 0.8362], ["O", 0.1182, 0.5264, 0.8708], ["Al", 0.5858, 0.396, 0.1873], ["O", 0.6274, 0.771, 0.6332], ["Al", 0.7202, 0.1468, 0.5936], ["Al", 0.7335, 0.7199, 0.8831], ["Al", 0.9156, 0.6701, 0.6888], ["Al", 0.7788, 0.7842, 0.1456], ["O", 0.4039, 0.1292, 0.7818], ["O", 0.7072, 0.013, 0.3344], ["O", 0.3196, 0.8762, 0.1343], ["O", 0.3359, 0.1117, 0.0741], ["O", 0.6748, 0.4148, 0.5336], ["Al", 0.8268, 0.1761, 0.0154], ["La", 0.0267, 0.7921, 0.4457], ["O", 0.1686, 0.3979, 0.5414], ["Al", 0.6755, 0.9774, 0.95], ["Al", 0.9321, 0.2485, 0.6753], ["O", 0.5578, 0.1087, 0.1725]]}, "run_times": ["r²SCAN and HSE06 on the channel's crystal in our DFT code (8 atoms): 279 s on 16 vCPUs (AMD EPYC).", "melt and quench of the insulator on the channel with PET-MAD, 10 runs (265 atoms): 664 to 1,689 s each on 16 vCPUs (AMD EPYC, Intel Xeon).", "r²SCAN relaxation of the stack in our DFT code, 10 runs (265 atoms): 257 to 719 s each on 16 vCPUs (AMD EPYC, Intel Xeon).", "melt, quench and vibrations of the glass with PET-MAD, on its energy's gradient, 6 runs (120 atoms): 4,517 to 4,738 s each on 4 vCPUs (AMD EPYC).", "r²SCAN relaxation of the glass in our DFT code, 6 runs (120 atoms): 116 to 325 s each on 16 vCPUs (AMD EPYC, Intel Xeon).", "levels of the glass in our DFT code, once with HSE06 and twice with dielectric-dependent PBE0, 6 runs (120 atoms): 191 to 395 s each on 16 vCPUs (AMD EPYC, Intel Xeon)."]}